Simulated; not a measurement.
{"formula": "YPb3", "space_group": "Pm-3m", "property": "Bader charges", "method": {"name": "r²SCAN, with Bader's analysis of the density", "program": "our DFT code", "known_error": "In our tests on over 100 crystals, our DFT code's and VASP's mean charges of an element differed by 0.01 e in the median, and by about 0.3 e at most, in perchlorates, where our DFT code's match a calculation with all the electrons."}, "notes": ["A Bader charge is not an oxidation state: in a salt it's usually smaller, and in an alloy it also counts how the atoms share the space.", "Our own script averages the atoms' charges, and gives any maximum of the density on a bond between two like atoms of a non-metal or metalloid to those atoms.", "Electrons between the atoms, as in an electride, count as an atom's unless the density has a maximum there.", "The values leave out spin–orbit coupling."], "caution": "The crystal's structure or ground state is in some doubt; see the notes after the results.", "structure": {"cell": {"a": 4.86}, "sites": [["Y", "1a", 0, 0, 0], ["Pb", "3c", 0, 0.5, 0.5]], "relaxed_in": "r²SCAN", "starting_structure": "a measured one from the Crystallography Open Database"}, "values": {"mean_charges_e": {"Y": 1.55, "Pb": -0.52}, "mean_basin_volumes_Å3": {"Y": 18.8, "Pb": 32.0}}, "ground_state": {"method": "r²SCAN", "program": "our DFT code", "energy_above_hull_meV_per_atom": 17, "magnetic_order": "none"}, "notes_on_the_results": {"notes": ["The remaining notes are on the crystal's structure and ground state.", "Learned potentials relaxed some other structures of this formula and put them higher, and DFT didn't calculate them, so one may still be lower."]}, "run_times": {"this_property": ["Our DFT code, r²SCAN single point with Bader charges (4 atoms, 2,048 k-points): 8 s on 4 vCPUs (AMD EPYC)."]}}